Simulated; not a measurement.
{"material": "amorphous SiO₂/largely crystalline HfO₂ with an oxide layer of 75% Yb and 25% Ta", "family": "dipole layers between amorphous silica and largely crystalline hafnia", "design": {"dopant": "Yb", "codopant": "Ta", "share": 25}, "added_cations_1e14_per_cm2": {"Ta": 1.81, "Yb": 5.44}, "method": "Learned potentials made this structure. NEP89 quenched the two films, and PET-MAD relaxed them, and then, with every mass set to 25 u, melted the middle of the stack at 5000 K, held it at 3200 K for 4.5 ps, cooled it to 1400 K in 9 ps and then to 100 K, and relaxed it. r²SCAN in VASP at 420 eV (PAW, Γ point, dipole correction) then relaxed it for up to 12 steps, towards 0.12 eV/Å. Atoms tagged 0 stayed where the potentials put them, and those tagged 2 moved as one body. A threshold shift is the vacuum step of a blank, which is the same stack with a layer of HfO₂, less this stack's. The learned potential is poor for open 4f shells, so it melted Lu in place of Yb, and only the DFT relaxation tells the two apart. There Yb is trivalent, with its 4f electrons held in the core, so their levels are left out of the gap. Our DFT code has no PAW file of Eu, Gd or Yb with 4f in the core, so VASP calculated these cells. The undoped ones are our DFT code's.", "check_against_measurements": "This method missed its check: for six elements, differences between mean shifts were 0.32 V off, where 0.25 was allowed and predicting no change gives 0.44. That supports a large change's direction, and not its size. The other quantities are unchecked. No measured shift was compared for Yb.", "limits": "There is no silicon channel, gate metal or fixed charge, and the layer was put at the interface by hand. The potentials have no explicit long-range electrostatics. PET-MAD's energies favour large dipoles more than r²SCAN's do, so it probably exaggerates differences between layers. The slab's free faces can set its gap. The melt's height is fixed by an assumed volume for each oxide, which the added thickness mostly repeats.", "note": "This is one small glass. Its step scatters from glass to glass by 0.6 to 1.2 V, depending on the layer, so only the mean of many is a prediction. A state's shares are of its weight inside VASP's PAW spheres, and another division would give other shares.", "zero_of_the_shifts": "The blank only adds HfO₂ to HfO₂, which should shift nothing, yet its vacuum step lies 0.26 ± 0.05 V from that of the stack with no layer, for an unknown cause. So the zero of these shifts is unsure by about that much, and those from the blank were mostly more negative than the measured ones.", "threshold_shift_of_all_cells_V": {"mean": 0.003, "standard_error": 0.075, "cells": 128, "mean_from_the_stack_with_no_layer": 0.268}, "r2SCAN": {"vacuum_step_hafnia_less_silica_eV": -0.879, "slab_gap_eV": 3.918, "highest_filled_state_shares": {"O": 0.94, "Si": 0.0, "Hf": 0.06, "Yb": 0.0, "Ta": 0.0}, "lowest_empty_state_shares": {"O": 0.17, "Si": 0.0, "Hf": 0.79, "Yb": 0.01, "Ta": 0.03}, "threshold_shift_V": -0.781, "largest_force_left_eV_per_angstrom": 0.714, "dopants": {"Ta": {"effective_coordination_number": 5.03, "oxygen_bond_angstrom": 1.944, "share_of_its_oxygens_on_Si": 0.36, "share_of_its_oxygens_on_Hf": 0.55}, "Yb": {"effective_coordination_number": 5.16, "oxygen_bond_angstrom": 2.175, "share_of_its_oxygens_on_Si": 0.33, "share_of_its_oxygens_on_Hf": 0.7}}, "Si_O_Si_bridges": 42, "oxygens_on_one_Si": 12, "O_O_bonds": 0}, "structure_from_the_learned_potentials": {"cell_angstrom": [10.5, 10.5, 29.0], "elements": "O O O O O O Si O O O O Si O Si O O O O O O Si Si O O O Si O O Si Si O O Si O O O Si Si O O O Si O Si O Si O O O O O Si Si Si O O Si Si O Si O Si O Si O O O Si O O O Si O Hf Hf O O Hf O Hf Hf O O Hf O O Hf O O O O O Hf Hf Hf O O O O O O Hf O Hf O O O Hf O Hf O Hf Hf Hf O O Hf O O O O O O Hf O O O O O O O O Hf O O O Hf Hf O O Hf Hf O O Yb Yb Yb O O O O Ta O O O O Yb O O Yb O Yb O O Ta O", "tags": "0111001010010010101010111001010000101100101101000110011100100100110111011222112211222222211111112221222212221112211111212111122211211221212221111111111111111111111111", "positions_angstrom": [[5.513, 0.102, 5.359], [9.749, 0.649, 9.71], [3.332, 10.405, 14.758], [5.236, 5.406, 15.242], [1.048, 9.253, 6.122], [4.401, 6.578, 8.247], [4.306, 3.539, 9.475], [0.268, 1.223, 5.318], [6.714, 2.358, 11.138], [9.171, 1.807, 7.304], [7.974, 6.078, 5.189], [6.763, 3.196, 12.53], [6.774, 4.021, 6.168], [9.333, 6.546, 7.931], [8.102, 0.345, 11.857], [2.059, 8.61, 8.436], [8.65, 8.865, 10.298], [5.366, 3.629, 8.249], [9.24, 6.544, 9.552], [2.837, 3.448, 8.809], [5.238, 7.627, 9.183], [8.251, 4.642, 5.968], [4.421, 4.867, 10.462], [6.582, 7.131, 10.052], [5.406, 4.044, 12.645], [6.03, 10.327, 8.373], [4.247, 4.987, 6.205], [6.392, 0.106, 9.887], [10.263, 1.562, 8.456], [2.629, 8.889, 9.963], [8.074, 7.434, 7.376], [4.642, 2.486, 5.95], [9.298, 1.867, 5.684], [9.106, 3.44, 5.246], [10.366, 9.93, 12.123], [2.879, 0.58, 5.858], [6.608, 0.759, 11.33], [2.144, 5.716, 13.966], [4.71, 0.629, 7.832], [7.489, 8.835, 5.263], [6.509, 2.144, 13.774], [4.408, 0.924, 6.242], [2.915, 4.994, 12.676], [3.023, 1.409, 11.087], [7.22, 0.104, 7.319], [4.431, 5.158, 12.064], [5.75, 8.758, 8.136], [9.016, 5.047, 7.357], [2.831, 7.26, 6.302], [1.721, 2.379, 10.914], [1.626, 8.116, 10.915], [1.318, 0.357, 6.238], [1.547, 7.996, 7.028], [1.489, 3.501, 9.736], [1.723, 4.504, 14.924], [1.245, 4.954, 10.289], [7.268, 7.373, 5.943], [4.265, 6.544, 6.625], [5.531, 0.166, 12.39], [5.257, 3.793, 6.637], [1.049, 0.831, 7.775], [4.853, 6.742, 14.388], [5.643, 7.14, 5.983], [7.098, 10.354, 5.707], [4.291, 2.163, 10.372], [4.144, 8.281, 10.164], [0.276, 7.023, 7.311], [9.292, 10.213, 10.934], [5.014, 6.528, 12.741], [0.171, 3.027, 8.95], [8.124, 0.929, 5.046], [8.12, 7.356, 10.521], [6.945, 2.941, 16.356], [0.448, 1.905, 23.524], [0.449, 7.16, 23.522], [5.702, 3.058, 23.945], [5.395, 9.965, 20.237], [3.987, 5.061, 19.514], [9.203, 8.31, 23.947], [9.2, 9.745, 22.418], [8.141, 2.679, 18.078], [9.242, 4.963, 20.349], [2.194, 8.307, 23.948], [7.448, 7.161, 23.527], [7.448, 0.656, 21.937], [3.948, 0.656, 21.935], [2.199, 4.494, 22.425], [5.699, 8.309, 23.954], [9.199, 5.867, 23.895], [9.752, 6.999, 18.498], [4.176, 3.864, 17.915], [10.056, 7.148, 15.81], [7.236, 9.312, 15.432], [10.216, 8.499, 17.286], [7.459, 5.849, 19.819], [7.772, 4.691, 18.173], [7.452, 3.382, 22.131], [3.949, 5.907, 21.94], [0.452, 5.898, 21.942], [1.891, 8.295, 17.135], [0.45, 3.373, 22.133], [3.948, 7.158, 23.526], [5.696, 0.618, 23.892], [2.198, 9.743, 22.417], [4.141, 2.534, 14.963], [0.449, 8.622, 22.124], [2.202, 5.865, 23.897], [5.7, 4.498, 22.421], [8.242, 9.138, 17.134], [3.811, 0.67, 19.792], [3.186, 6.842, 14.541], [5.698, 9.746, 22.423], [9.203, 4.496, 22.424], [2.949, 8.304, 18.81], [5.79, 4.713, 20.267], [0.79, 4.912, 18.017], [2.243, 10.277, 16.4], [1.824, 1.722, 16.221], [2.197, 3.055, 23.953], [8.639, 8.639, 14.088], [3.949, 3.381, 22.136], [3.247, 1.474, 12.702], [2.182, 4.654, 20.281], [0.388, 0.572, 19.809], [10.469, 1.721, 13.9], [9.198, 0.615, 23.891], [3.95, 8.629, 22.138], [0.448, 0.648, 21.939], [8.634, 5.15, 14.98], [9.612, 3.099, 16.667], [7.448, 5.908, 21.943], [9.901, 2.154, 19.113], [9.288, 6.677, 14.004], [9.199, 3.057, 23.95], [5.697, 5.867, 23.895], [1.6, 7.454, 19.847], [7.449, 1.912, 23.52], [0.513, 5.841, 19.797], [7.448, 8.629, 22.136], [2.198, 0.613, 23.889], [3.948, 1.908, 23.521], [5.162, 3.719, 16.192], [7.051, 7.609, 19.327], [0.551, 10.298, 17.953], [1.063, 2.876, 17.821], [8.499, 2.858, 14.736], [1.989, 2.519, 14.254], [2.766, 10.464, 10.402], [2.168, 1.822, 19.389], [0.718, 6.344, 13.323], [0.501, 9.73, 15.273], [9.89, 10.422, 13.962], [4.164, 6.784, 18.69], [2.345, 9.892, 20.262], [8.72, 6.809, 11.936], [5.838, 7.916, 14.884], [0.441, 6.537, 11.15], [3.605, 10.202, 17.987], [8.387, 0.524, 14.923], [9.486, 5.36, 16.947], [9.318, 9.886, 20.238], [7.356, 9.714, 19.361], [5.809, 0.158, 15.425], [8.179, 3.824, 12.819], [4.823, 0.917, 14.047], [7.062, 1.194, 18.6]]}, "structure_after_r2SCAN": {"cell_angstrom": [10.5, 10.5, 29.0], "elements": "O O O O O O Si O O O O Si O Si O O O O O O Si Si O O O Si O O Si Si O O Si O O O Si Si O O O Si O Si O Si O O O O O Si Si Si O O Si Si O Si O Si O Si O O O Si O O O Si O Hf Hf O O Hf O Hf Hf O O Hf O O Hf O O O O O Hf Hf Hf O O O O O O Hf O Hf O O O Hf O Hf O Hf Hf Hf O O Hf O O O O O O Hf O O O O O O O O Hf O O O Hf Hf O O Hf Hf O O Yb Yb Yb O O O O Ta O O O O Yb O O Yb O Yb O O Ta O", "tags": "0111001010010010101010111001010000101100101101000110011100100100110111011222112211222222211111112221222212221112211111212111122211211221212221111111111111111111111111", "positions_angstrom": [[5.513, 0.102, 5.359], [9.726, 0.657, 9.698], [3.18, 10.529, 14.75], [5.224, 5.423, 15.23], [1.048, 9.253, 6.122], [4.401, 6.578, 8.247], [4.304, 3.543, 9.476], [0.268, 1.223, 5.318], [6.636, 2.359, 11.143], [9.171, 1.807, 7.304], [7.974, 6.078, 5.189], [6.677, 3.214, 12.522], [6.774, 4.021, 6.168], [9.333, 6.546, 7.931], [8.069, 0.367, 11.848], [2.059, 8.61, 8.436], [8.588, 8.881, 10.271], [5.366, 3.629, 8.249], [9.235, 6.564, 9.555], [2.837, 3.448, 8.809], [5.23, 7.631, 9.188], [8.251, 4.642, 5.968], [4.42, 4.88, 10.448], [6.569, 7.115, 10.052], [5.33, 4.075, 12.648], [6.03, 10.327, 8.373], [4.247, 4.987, 6.205], [6.372, 0.108, 9.888], [10.263, 1.562, 8.456], [2.613, 8.89, 9.97], [8.074, 7.434, 7.376], [4.642, 2.486, 5.95], [9.298, 1.867, 5.684], [9.106, 3.44, 5.246], [10.315, 9.916, 12.094], [2.879, 0.58, 5.858], [6.554, 0.76, 11.339], [2.123, 5.748, 13.965], [4.71, 0.629, 7.832], [7.489, 8.835, 5.263], [6.413, 2.168, 13.768], [4.408, 0.924, 6.242], [2.853, 5.111, 12.607], [2.989, 1.42, 11.072], [7.22, 0.104, 7.319], [4.395, 5.215, 12.047], [5.75, 8.758, 8.136], [9.016, 5.047, 7.357], [2.831, 7.26, 6.302], [1.693, 2.398, 10.892], [1.616, 8.098, 10.915], [1.318, 0.357, 6.238], [1.547, 7.996, 7.028], [1.478, 3.524, 9.717], [1.72, 4.485, 14.868], [1.22, 4.983, 10.251], [7.268, 7.373, 5.943], [4.265, 6.544, 6.625], [5.49, 0.159, 12.403], [5.257, 3.793, 6.637], [1.049, 0.831, 7.775], [4.842, 6.772, 14.392], [5.643, 7.14, 5.983], [7.098, 10.354, 5.707], [4.266, 2.159, 10.358], [4.135, 8.293, 10.163], [0.276, 7.023, 7.311], [9.247, 10.218, 10.91], [5.0, 6.57, 12.742], [0.18, 3.035, 8.911], [8.124, 0.929, 5.046], [8.106, 7.36, 10.532], [6.835, 2.962, 16.326], [0.298, 2.06, 23.488], [0.298, 7.314, 23.486], [5.551, 3.213, 23.91], [5.245, 10.108, 20.236], [3.834, 5.164, 19.513], [9.052, 8.464, 23.911], [9.049, 9.899, 22.382], [7.976, 2.678, 18.06], [9.08, 4.976, 20.337], [2.043, 8.462, 23.912], [7.298, 7.316, 23.491], [7.298, 0.81, 21.902], [3.797, 0.81, 21.9], [2.048, 4.648, 22.39], [5.548, 8.464, 23.919], [9.048, 6.022, 23.86], [9.196, 6.871, 18.548], [4.065, 4.01, 17.892], [9.906, 7.214, 15.927], [7.192, 9.364, 15.495], [10.105, 8.409, 17.53], [7.324, 5.972, 19.757], [7.517, 4.67, 18.188], [7.302, 3.536, 22.095], [3.798, 6.061, 21.904], [0.301, 6.053, 21.907], [1.753, 8.366, 16.98], [0.3, 3.527, 22.097], [3.798, 7.312, 23.491], [5.545, 0.772, 23.856], [2.047, 9.897, 22.381], [4.07, 2.566, 14.985], [0.298, 8.777, 22.088], [2.051, 6.02, 23.861], [5.55, 4.653, 22.385], [8.195, 9.183, 17.201], [3.654, 0.742, 19.758], [3.178, 6.848, 14.56], [5.548, 9.901, 22.387], [9.052, 4.651, 22.388], [2.63, 8.46, 18.742], [5.635, 4.869, 20.257], [0.529, 4.995, 17.995], [2.05, 10.324, 16.341], [1.65, 1.776, 16.219], [2.046, 3.209, 23.918], [8.531, 8.693, 14.104], [3.798, 3.535, 22.1], [3.203, 1.506, 12.683], [2.002, 4.864, 20.248], [0.242, 0.636, 19.784], [10.34, 1.78, 13.862], [9.047, 0.77, 23.855], [3.799, 8.784, 22.102], [0.298, 0.803, 21.903], [8.573, 5.219, 14.897], [9.458, 3.153, 16.659], [7.297, 6.062, 21.907], [9.763, 2.193, 19.06], [9.284, 6.788, 14.066], [9.048, 3.212, 23.915], [5.546, 6.022, 23.859], [0.861, 7.784, 19.344], [7.298, 2.066, 23.484], [0.26, 5.902, 19.771], [7.297, 8.784, 22.1], [2.047, 0.767, 23.853], [3.797, 2.062, 23.486], [5.073, 3.764, 16.196], [6.724, 7.699, 19.336], [0.432, 10.278, 17.971], [0.916, 2.956, 17.8], [8.411, 2.867, 14.722], [1.918, 2.471, 14.253], [2.725, 10.469, 10.396], [2.014, 1.897, 19.38], [0.693, 6.417, 13.39], [0.405, 9.811, 15.17], [9.759, 10.468, 13.904], [3.796, 6.926, 18.805], [2.19, 9.948, 20.253], [8.724, 6.857, 11.958], [5.816, 7.941, 14.923], [0.42, 6.528, 11.193], [3.4, 10.253, 17.971], [8.264, 0.57, 14.926], [9.207, 5.36, 16.924], [9.164, 9.982, 20.211], [7.175, 9.75, 19.372], [5.693, 0.133, 15.438], [8.11, 3.804, 12.799], [4.756, 0.94, 14.057], [6.909, 1.184, 18.526]]}, "run_times": ["melt and quench of 2 cells with the learned potential PET-MAD, 64 runs (166 atoms): 2,061 to 5,567 s each on 4 vCPUs (AMD EPYC, Intel Xeon).", "r²SCAN relaxation in VASP, 128 runs (166 atoms): 935 to 7,889 s each on 16 vCPUs (AMD EPYC, Intel Xeon).", "HSE06 single point in VASP, 4 runs (166 atoms): 1,552 to 1,945 s each on 16 vCPUs (AMD EPYC)."]}